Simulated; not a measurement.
{"formula": "Ta2V3Si4", "space_group": "P2_1/c", "property": "relaxed structure and formation energy", "method": {"name": "r²SCAN", "program": "dft", "known_error": "On magnetic metals in our tests, it missed measured formation enthalpies by 0.08 eV per atom and volumes by 2% on average. Its competing phases and elements may have used any of our builds. Put on one zero, their energies agreed within 0.13 meV per atom in nine of ten, but about one magnetic run in fifty ended in another state."}, "notes": ["A learned potential took the relaxation's first steps, and DFT finished it. No distortion of lower symmetry was looked for, except any that an order of spins or orbitals brings, so the crystal may be unstable against one.", "The values with spin–orbit coupling rest on a further run, with no atom moved and the spins started along c. All the others leave it out.", "The hull is built from a list of measured and predicted phases of these elements, in the same method. Most of those were relaxed by a learned potential and then loosely by DFT, which in a few left the potential's cell as it was.", "In our tests the cohesive energies of 22 transition metals missed by 0.4 eV per atom on average, and a compound carries its elements' errors in proportion.", "The states at the Fermi level are averaged over about 0.1 eV.", "A label such as V1 counts that element's sites, in the structure's order.", "The formation energy is relative to bcc Ta, bcc V and diamond Si.", "Our list of phases has no other structure of this formula, so none was compared."], "caution": "Some of these results are doubtful; see the notes after them.", "values": {"formation_energy_eV_per_atom": -0.602, "energy_above_hull_meV_per_atom": 12, "cohesive_energy_eV_per_atom": 6.0, "band_gap_eV": 0.0, "states_at_fermi_level_per_eV_per_atom": 0.62, "unenhanced_sommerfeld_coefficient_mJ_per_K2_per_mol_of_atoms": 1.46, "density_g_per_cm3": 8.37, "volume_Å3_per_atom": 13.82, "magnetic_order": "antiferromagnetic", "kind_of_order_is_decided_in_this_method": false, "net_moment_μB_per_formula_unit": 0.0, "formation_energy_with_spin_orbit_eV_per_atom": -0.6, "band_gap_with_spin_orbit_eV": 0.0, "states_at_fermi_level_with_spin_orbit_per_eV_per_atom": 0.62, "dimensions_of_bonding": 3, "is_polar": false, "nearest_neighbours_Å": {"Si–Si": 2.36, "V–Si": 2.38, "Ta–Si": 2.61}, "neighbours": {"Ta": "7 Si at 2.61 to 2.74 Å, 8 V at 3.02 to 3.44 Å and 3 Ta (1 at 3.16 and 2 at 3.34 Å)", "V1": "6 Si (2 at 2.49, 2 at 2.53 and 2 at 2.57 Å), 4 V at 2.82 Å and 4 Ta (2 at 3.04 and 2 at 3.05 Å)", "V2": "6 Si at 2.38 to 2.50 Å, 2 V at 2.82 Å and 6 Ta at 3.02 to 3.44 Å [2 more V at 3.33 Å]", "Si1": "1 Si at 2.36 Å, 5 V at 2.38 to 2.53 Å and 3 Ta (1 at 2.62, 1 at 2.65 and 1 at 2.73 Å)", "Si2": "4 V at 2.38 to 2.57 Å, 1 Si at 2.43 Å and 4 Ta at 2.61 to 2.74 Å"}, "lowest_mixture_of_other_formulas": [{"formula": "Ta4VSi3", "space_group": "I4/mcm", "share_of_atoms": 0.444, "formation_energy_eV_per_atom": -0.688, "structure_is_from": "our own calculations"}, {"formula": "V5Si3", "space_group": "I4/mcm", "share_of_atoms": 0.318, "formation_energy_eV_per_atom": -0.622, "structure_is_from": "the Materials Project"}, {"formula": "VSi2", "space_group": "P6_222", "share_of_atoms": 0.238, "formation_energy_eV_per_atom": -0.464, "structure_is_from": "the Materials Project"}], "energy_above_that_mixture_meV_per_atom": 12}, "structure": {"cell": {"a": 6.436, "b": 6.458, "c": 6.35, "beta": 109.55}, "sites": [["Ta", "4e", 0.3119, 0.1692, 0.4418], ["V", "2a", 0, 0, 0], ["V", "4e", 0.2499, 0.6711, 0.2535], ["Si", "4e", 0.0045, 0.1301, 0.6324], ["Si", "4e", 0.422, 0.5409, 0.6449]], "relaxed_in": "r²SCAN", "before_relaxation": {"source": "a calculated one from the Alexandria database", "space_group": "P2_1/c", "cell": {"a": 6.481, "b": 6.491, "c": 6.389, "beta": 109.64}, "sites": [["Ta", "4e", 0.3133, 0.1689, 0.444], ["V", "2a", 0, 0, 0], ["V", "4e", 0.2505, 0.6711, 0.2533], ["Si", "4e", 0.0054, 0.1306, 0.6332], ["Si", "4e", 0.421, 0.5401, 0.6448]]}}, "notes_on_the_results": {"notes": ["The relaxed crystal is itself among the listed phases, one from Alexandria.", "The magnetic order is undecided, since the lowest states are too close to rank with confidence. Only some starts reach its moments, and DFT often gives such a metal moments that the real one lacks, so this one's may not be real."]}, "run_times": {"relaxation_and_ground_state": ["The learned potential PET-OMat, first guess at the structure, which DFT may not use (18 atoms): 8 s on 4 vCPUs (AMD EPYC).", "r²SCAN single point, 2 runs (18 atoms, 36 k-points, spin-polarised): 23 to 24 s each on 4 vCPUs (AMD EPYC).", "r²SCAN single point, 22 runs: from 8 s (18 atoms, 150 k-points, light settings) to 75 s (36 atoms, 72 k-points, spin-polarised, light settings) on 16 vCPUs, summing to 11 min.", "r²SCAN relaxation, 3 runs: from 15 s (18 atoms, 150 k-points, 4 steps) to 99 s (36 atoms, 192 k-points, spin-polarised, 4 steps) on 16 vCPUs (AMD EPYC), summing to 2.2 min.", "r²SCAN single point with band energies (36 atoms, 192 k-points, bands at 168 k-points, spin-polarised): 1.8 min on 16 vCPUs (AMD EPYC).", "r²SCAN single point with density of states, 2 runs (36 atoms, 50 k-points, 400-point k-mesh for the density of states, spin-polarised): 49 to 53 s each on 16 vCPUs (AMD EPYC).", "r²SCAN+SOC single point with density of states (36 atoms, 50 k-points, 400-point k-mesh for the density of states): 4.8 min on 16 vCPUs (AMD EPYC).", "Together these used 5.7 vCPU-hours."]}}